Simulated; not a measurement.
{"formula": "In3AsO7", "space_group": "C222_1", "property": "electric field gradients and quadrupole couplings", "method": {"name": "r²SCAN", "program": "dft", "known_error": "In our tests on 74 crystals, 83 quadrupole couplings of various elements lay typically 10% from the measured ones, and within 25% four times in five, though small ones can be far off."}, "notes": ["The gradients are for atoms at rest. Vzz is the tensor's principal value of largest size. A coupling is the size of eQVzz/h, for the isotope's tabulated quadrupole moment Q (Stone, IAEA, INDC(NDS)-0833, 2021). A site's number counts its element's sites in the structure's order.", "Spin–orbit coupling is left out, which can move the gradients at and beside In. In our tests it moved some heavy elements' by next to nothing, and Bi's in Bi₂Se₃ by over half.", "The remaining notes are on the crystal's structure and ground state.", "The gap of an oxide of Zn, Cd, In or tetravalent Sn in r²SCAN is often half the real one."], "caution": "Some of these results are doubtful; see the notes after them.", "structure": {"cell": {"a": 7.125, "b": 9.996, "c": 7.019}, "sites": [["In", "4a", 0.0196, 0, 0], ["In", "8c", 0.2379, 0.2652, 0.7522], ["As", "4a", 0.5015, 0, 0], ["O", "4b", 0, 0.1286, 0.25], ["O", "4b", 0, 0.5493, 0.25], ["O", "4b", 0, 0.86, 0.25], ["O", "8c", 0.1825, 0.3738, 0.0256], ["O", "8c", 0.1903, 0.3768, 0.4775]], "relaxed_in": "r²SCAN", "starting_structure": "a calculated one from the Alexandria database"}, "values": {"sites": {"In1": {"Vzz_1e21_V_per_m2": 13.9, "asymmetry": 0.66, "isotope": "115In", "quadrupole_coupling_size_MHz": 260, "highest_NQR_line_MHz": 41.7}, "In2": {"Vzz_1e21_V_per_m2": 8.64, "asymmetry": 0.89, "isotope": "115In", "quadrupole_coupling_size_MHz": 161, "highest_NQR_line_MHz": 25.1}, "As": {"Vzz_1e21_V_per_m2": 5.59, "asymmetry": 0.0, "Vzz_axis": "towards a neighbouring O", "isotope": "75As", "quadrupole_coupling_size_MHz": 42.0, "highest_NQR_line_MHz": 21.0}, "O1": {"Vzz_1e21_V_per_m2": -1.8, "asymmetry": 0.53, "isotope": "17O", "quadrupole_coupling_size_MHz": 1.11, "highest_NQR_line_MHz": 0.319}, "O2": {"Vzz_1e21_V_per_m2": 12.6, "asymmetry": 0.58, "isotope": "17O", "quadrupole_coupling_size_MHz": 7.83, "highest_NQR_line_MHz": 2.22}, "O3": {"Vzz_1e21_V_per_m2": -2.65, "asymmetry": 0.52, "isotope": "17O", "quadrupole_coupling_size_MHz": 1.64, "highest_NQR_line_MHz": 0.47}, "O4": {"Vzz_1e21_V_per_m2": 9.98, "asymmetry": 0.49, "isotope": "17O", "quadrupole_coupling_size_MHz": 6.18, "highest_NQR_line_MHz": 1.78}, "O5": {"Vzz_1e21_V_per_m2": 8.78, "asymmetry": 0.33, "isotope": "17O", "quadrupole_coupling_size_MHz": 5.43, "highest_NQR_line_MHz": 1.6}}}, "ground_state": {"method": "r²SCAN", "program": "dft", "energy_above_hull_meV_per_atom": 25, "magnetic_order": "none"}, "notes_on_the_results": {"notes": ["Among the atoms of As, Vzz lies along 2 different directions.", "By Löwdin's projections, As's p orbital along the axis of Vzz holds 0.65 electrons, and the two across it 0.67 each on average. These counts move charge from anions to cations, so they compare only between sites with like neighbours, and to about 0.03 electron. In our tests an imbalance of under 0.2 electron followed the gradient poorly.", "Where the asymmetry is near 1, Vzz's sign and axis say little."]}, "run_times": {"this_property": ["r²SCAN single point with electric field gradients (22 atoms, 144 k-points): 30 s on 4 vCPUs (AMD EPYC).", "r²SCAN single point (22 atoms, 144 k-points): 37 s on 4 vCPUs (AMD EPYC).", "Together these used 4.5 vCPU-minutes."]}}